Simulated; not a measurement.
{"series": "F crossing amorphous alloys that are about half Co", "what_changes": "the other metal", "about": "These values are gathered from the members' own records, and the series may have further members that aren't given here. A pair of members is compared in the methods that have both. The methods disagree on it if two put it in opposite orders, each by more than any stated margin, and it's otherwise too close to tell if one is within that margin. Signs are counted likewise. A percentage is null where the mean size is within the margin. Agreement between methods doesn't show that they're right.", "quantities": [{"quantity": "the solution energy at a cell's lowest site, from the element's gas (or diamond, or α-boron), in eV", "methods_and_checks": ["Plane-wave PAW DFT in VASP 6.6.1, as means over periodic cells of 100 to 120 atoms that learned potentials quenched. The learned potential PET-MAD-S 1.6 mapped the guest's sites and hops. PBEsol chose among them, and relaxed the lowest site and the highest saddle. r²SCAN and RPBE are single points on those structures, scaled to their own volumes of the host, and may themselves prefer others. r²SCAN overstates this host's moments. No value includes vibrations, and the search can miss a lower site or chain. Between the cells of one glass, the activation energy of diffusion has a standard deviation of about 15%. The solution energy's is 0.06 eV for H in alloys and 0.2 eV in nitrides and carbides (of a typical 0.4 eV), 0.2 to 0.3 eV for N, O and F (about 10%), 0.3 to 0.4 eV for B, C and Cl (35 to 50%), and 0.2, 0.45 and 0.7 eV for He, S and Ar (about 20%). Br's is 0.7 eV, as large as its typical value. A smaller difference between two hosts may be chance. This sort of case hasn't been checked against measurements. For H in metallic glasses, the same calculation mostly gave barriers that were too high, by 30 to 80%, and too low a D."], "members": [{"member": "amorphous Co₅₀Ti₅₀"}, {"member": "amorphous Co₅₀Zr₅₀"}, {"member": "amorphous Co₅₀Ta₅₀"}, {"member": "amorphous Co₅₅W₄₅"}]}, {"quantity": "the activation energy of permeation: the highest saddle on the lowest endless chain, from the element's gas (or diamond, or α-boron), in eV", "methods_and_checks": ["Plane-wave PAW DFT in VASP 6.6.1, as means over periodic cells of 100 to 120 atoms that learned potentials quenched. The learned potential PET-MAD-S 1.6 mapped the guest's sites and hops. PBEsol chose among them, and relaxed the lowest site and the highest saddle. r²SCAN and RPBE are single points on those structures, scaled to their own volumes of the host, and may themselves prefer others. r²SCAN overstates this host's moments. No value includes vibrations, and the search can miss a lower site or chain. Between the cells of one glass, the activation energy of diffusion has a standard deviation of about 15%. The solution energy's is 0.06 eV for H in alloys and 0.2 eV in nitrides and carbides (of a typical 0.4 eV), 0.2 to 0.3 eV for N, O and F (about 10%), 0.3 to 0.4 eV for B, C and Cl (35 to 50%), and 0.2, 0.45 and 0.7 eV for He, S and Ar (about 20%). Br's is 0.7 eV, as large as its typical value. A smaller difference between two hosts may be chance. This sort of case hasn't been checked against measurements. For H in metallic glasses, the same calculation mostly gave barriers that were too high, by 30 to 80%, and too low a D."], "members": [{"member": "amorphous Co₅₀Ti₅₀"}, {"member": "amorphous Co₅₀Zr₅₀"}, {"member": "amorphous Co₅₀Ta₅₀"}, {"member": "amorphous Co₅₅W₄₅"}]}, {"quantity": "the activation energy of diffusion: the highest saddle on the lowest endless chain, over the lowest site, in eV", "methods_and_checks": ["Plane-wave PAW DFT in VASP 6.6.1, as means over periodic cells of 100 to 120 atoms that learned potentials quenched. The learned potential PET-MAD-S 1.6 mapped the guest's sites and hops. PBEsol chose among them, and relaxed the lowest site and the highest saddle. r²SCAN and RPBE are single points on those structures, scaled to their own volumes of the host, and may themselves prefer others. r²SCAN overstates this host's moments. No value includes vibrations, and the search can miss a lower site or chain. Between the cells of one glass, the activation energy of diffusion has a standard deviation of about 15%. The solution energy's is 0.06 eV for H in alloys and 0.2 eV in nitrides and carbides (of a typical 0.4 eV), 0.2 to 0.3 eV for N, O and F (about 10%), 0.3 to 0.4 eV for B, C and Cl (35 to 50%), and 0.2, 0.45 and 0.7 eV for He, S and Ar (about 20%). Br's is 0.7 eV, as large as its typical value. A smaller difference between two hosts may be chance. This sort of case hasn't been checked against measurements. For H in metallic glasses, the same calculation mostly gave barriers that were too high, by 30 to 80%, and too low a D."], "members": [{"member": "amorphous Co₅₀Ti₅₀"}, {"member": "amorphous Co₅₀Zr₅₀"}, {"member": "amorphous Co₅₀Ta₅₀"}, {"member": "amorphous Co₅₅W₄₅"}]}]}